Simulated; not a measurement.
{"series": "on bare monoclinic WO₃(001): MMe₃ dissociates at its bond to Me", "what_changes": "the central atom M", "about": "These values are gathered from the members' own records, and the series may have further members that aren't given here. A pair of members is compared in the methods that have both. The methods disagree on it if two put it in opposite orders, each by more than any stated margin, and it's otherwise too close to tell if one is within that margin. Signs are counted likewise. A percentage is null where the mean size is within the margin. Agreement between methods doesn't show that they're right.", "quantities": [{"quantity": "the barrier from the lowest earlier minimum on the surface to the saddle, in eV", "methods_and_checks": ["Plane-wave PAW DFT on slabs in the DFT code, with no zero-point terms. A learned potential proposed the structures, r²SCAN+rVV10 converged them, and any other method is a single point on those. This sort of step missed our check against measurements. Against 2 measured activation energies of water's and methanol's sticking on Si(001), with zero-point terms added, r²SCAN+rVV10 was off by 0.45 eV on average (123% of their mean size), and too low in each. On the same structures the error was 0.27 eV (74%) in HSE06-D3(BJ), 0.33 eV (92%) in rev-vdW-DF2, 0.15 eV (40%) in RPBE. An apparent activation energy of sticking is only a rough measure of the saddle's energy from the gas. No precursor was checked. RPBE has no dispersion term, so can put a state that dispersion binds, as it does a large adsorbed molecule, far too high. The methods' agreement is therefore also counted without it."], "members": [{"member": "Al (monomer)", "note": "Its own record lists a doubt.", "r²SCAN+rVV10": 0.62, "HSE06-D3(BJ)": 0.76, "rev-vdW-DF2": 0.69, "RPBE": 1.23}, {"member": "In", "note": "Its own record lists a doubt. Its path starts with one bond already parted, for which no saddle was located.", "r²SCAN+rVV10": 0.24, "HSE06-D3(BJ)": 0.43, "rev-vdW-DF2": 0.3, "RPBE": 0.62}], "agreement": {"margin": 0.03, "all methods but RPBE": {"on_each_member's_sign": {"agree": 2, "disagree": 0}, "on_each_pair's_order": {"agree": 1, "disagree": 0}}, "all methods": {"on_each_member's_sign": {"agree": 2, "disagree": 0}, "on_each_pair's_order": {"agree": 1, "disagree": 0}}, "HSE06-D3(BJ) against r²SCAN+rVV10": {"on_each_member's_sign": {"agree": 2, "disagree": 0}, "on_each_pair's_order": {"agree": 1, "disagree": 0}, "mean_difference": 0.165, "mean_absolute_difference_as_percent_of_the_mean_size": 38.4, "mean_absolute_difference_in_changes_between_members_as_percent_of_their_mean_size": 13.2}, "rev-vdW-DF2 against r²SCAN+rVV10": {"on_each_member's_sign": {"agree": 2, "disagree": 0}, "on_each_pair's_order": {"agree": 1, "disagree": 0}, "mean_difference": 0.065, "mean_absolute_difference_as_percent_of_the_mean_size": 15.1, "mean_absolute_difference_in_changes_between_members_as_percent_of_their_mean_size": 2.6}, "RPBE against r²SCAN+rVV10": {"on_each_member's_sign": {"agree": 2, "disagree": 0}, "on_each_pair's_order": {"agree": 1, "disagree": 0}, "mean_difference": 0.495, "mean_absolute_difference_as_percent_of_the_mean_size": 115.1, "mean_absolute_difference_in_changes_between_members_as_percent_of_their_mean_size": 60.5}}}, {"quantity": "the largest rise on the whole way from the reactants to the products, any desorption included, in eV", "methods_and_checks": ["Plane-wave PAW DFT on slabs in the DFT code, with no zero-point terms. A learned potential proposed the structures, r²SCAN+rVV10 converged them, and any other method is a single point on those. This sort of step missed our check against measurements. Against 2 measured activation energies of water's and methanol's sticking on Si(001), with zero-point terms added, r²SCAN+rVV10 was off by 0.45 eV on average (123% of their mean size), and too low in each. On the same structures the error was 0.27 eV (74%) in HSE06-D3(BJ), 0.33 eV (92%) in rev-vdW-DF2, 0.15 eV (40%) in RPBE. An apparent activation energy of sticking is only a rough measure of the saddle's energy from the gas. No precursor was checked. RPBE has no dispersion term, so can put a state that dispersion binds, as it does a large adsorbed molecule, far too high. The methods' agreement is therefore also counted without it."], "members": [{"member": "Al (monomer)", "note": "Its own record lists a doubt.", "r²SCAN+rVV10": 0.62, "HSE06-D3(BJ)": 0.76, "rev-vdW-DF2": 0.69, "RPBE": 1.28}, {"member": "In", "note": "Its own record lists a doubt. Its path starts with one bond already parted, for which no saddle was located.", "r²SCAN+rVV10": 0.24, "HSE06-D3(BJ)": 0.45, "rev-vdW-DF2": 0.3, "RPBE": 1.2}], "agreement": {"margin": 0.03, "all methods but RPBE": {"on_each_member's_sign": {"agree": 2, "disagree": 0}, "on_each_pair's_order": {"agree": 1, "disagree": 0}}, "all methods": {"on_each_member's_sign": {"agree": 2, "disagree": 0}, "on_each_pair's_order": {"agree": 1, "disagree": 0}}, "HSE06-D3(BJ) against r²SCAN+rVV10": {"on_each_member's_sign": {"agree": 2, "disagree": 0}, "on_each_pair's_order": {"agree": 1, "disagree": 0}, "mean_difference": 0.175, "mean_absolute_difference_as_percent_of_the_mean_size": 40.7, "mean_absolute_difference_in_changes_between_members_as_percent_of_their_mean_size": 18.4}, "rev-vdW-DF2 against r²SCAN+rVV10": {"on_each_member's_sign": {"agree": 2, "disagree": 0}, "on_each_pair's_order": {"agree": 1, "disagree": 0}, "mean_difference": 0.065, "mean_absolute_difference_as_percent_of_the_mean_size": 15.1, "mean_absolute_difference_in_changes_between_members_as_percent_of_their_mean_size": 2.6}, "RPBE against r²SCAN+rVV10": {"on_each_member's_sign": {"agree": 2, "disagree": 0}, "on_each_pair's_order": {"agree": 1, "disagree": 0}, "mean_difference": 0.81, "mean_absolute_difference_as_percent_of_the_mean_size": 188.4, "mean_absolute_difference_in_changes_between_members_as_percent_of_their_mean_size": 78.9}}}, {"quantity": "the saddle's energy from the gas, in eV", "methods_and_checks": ["Plane-wave PAW DFT on slabs in the DFT code, with no zero-point terms. A learned potential proposed the structures, r²SCAN+rVV10 converged them, and any other method is a single point on those. This sort of step missed our check against measurements. Against 2 measured activation energies of water's and methanol's sticking on Si(001), with zero-point terms added, r²SCAN+rVV10 was off by 0.45 eV on average (123% of their mean size), and too low in each. On the same structures the error was 0.27 eV (74%) in HSE06-D3(BJ), 0.33 eV (92%) in rev-vdW-DF2, 0.15 eV (40%) in RPBE. An apparent activation energy of sticking is only a rough measure of the saddle's energy from the gas. No precursor was checked. RPBE has no dispersion term, so can put a state that dispersion binds, as it does a large adsorbed molecule, far too high. The methods' agreement is therefore also counted without it."], "members": [{"member": "Al (monomer)", "note": "Its own record lists a doubt.", "r²SCAN+rVV10": -0.65, "HSE06-D3(BJ)": -0.37, "rev-vdW-DF2": -0.35, "RPBE": 1.26}, {"member": "In", "note": "Its own record lists a doubt. Its path starts with one bond already parted, for which no saddle was located.", "r²SCAN+rVV10": -0.86, "HSE06-D3(BJ)": -0.38, "rev-vdW-DF2": -0.48, "RPBE": 1.17}], "agreement": {"margin": 0.03, "all methods but RPBE": {"on_each_member's_sign": {"agree": 2, "disagree": 0}, "on_each_pair's_order": {"agree": 0, "disagree": 0, "too_close_to_tell": 1}}, "all methods": {"on_each_member's_sign": {"agree": 0, "disagree": 2}, "on_each_pair's_order": {"agree": 0, "disagree": 0, "too_close_to_tell": 1}}, "HSE06-D3(BJ) against r²SCAN+rVV10": {"on_each_member's_sign": {"agree": 2, "disagree": 0}, "on_each_pair's_order": {"agree": 0, "disagree": 0, "too_close_to_tell": 1}, "mean_difference": 0.38, "mean_absolute_difference_as_percent_of_the_mean_size": 50.3, "mean_absolute_difference_in_changes_between_members_as_percent_of_their_mean_size": 95.2}, "rev-vdW-DF2 against r²SCAN+rVV10": {"on_each_member's_sign": {"agree": 2, "disagree": 0}, "on_each_pair's_order": {"agree": 1, "disagree": 0}, "mean_difference": 0.34, "mean_absolute_difference_as_percent_of_the_mean_size": 45.0, "mean_absolute_difference_in_changes_between_members_as_percent_of_their_mean_size": 38.1}, "RPBE against r²SCAN+rVV10": {"on_each_member's_sign": {"agree": 0, "disagree": 2}, "on_each_pair's_order": {"agree": 1, "disagree": 0}, "mean_difference": 1.97, "mean_absolute_difference_as_percent_of_the_mean_size": 260.9, "mean_absolute_difference_in_changes_between_members_as_percent_of_their_mean_size": 57.1}}}, {"quantity": "the reaction energy, in eV", "methods_and_checks": ["Plane-wave PAW DFT on slabs in the DFT code, with no zero-point terms. A learned potential proposed the structures, r²SCAN+rVV10 converged them, and any other method is a single point on those. This sort of step missed our check against measurements. Against 2 measured activation energies of water's and methanol's sticking on Si(001), with zero-point terms added, r²SCAN+rVV10 was off by 0.45 eV on average (123% of their mean size), and too low in each. On the same structures the error was 0.27 eV (74%) in HSE06-D3(BJ), 0.33 eV (92%) in rev-vdW-DF2, 0.15 eV (40%) in RPBE. An apparent activation energy of sticking is only a rough measure of the saddle's energy from the gas. No precursor was checked. RPBE has no dispersion term, so can put a state that dispersion binds, as it does a large adsorbed molecule, far too high. The methods' agreement is therefore also counted without it."], "members": [{"member": "Al (monomer)", "note": "Its own record lists a doubt. On a finer k-mesh, r²SCAN+rVV10 gives -2.58 eV. The program warned of one of its states in HSE06-D3(BJ).", "r²SCAN+rVV10": -2.34, "HSE06-D3(BJ)": -2.04, "rev-vdW-DF2": -2.18, "RPBE": -0.55}, {"member": "In", "note": "Its own record lists a doubt. The program warned of one of its states in HSE06-D3(BJ).", "r²SCAN+rVV10": -2.25, "HSE06-D3(BJ)": -1.73, "rev-vdW-DF2": -2.04, "RPBE": -0.25}], "agreement": {"margin": 0.03, "all methods but RPBE": {"on_each_member's_sign": {"agree": 2, "disagree": 0}, "on_each_pair's_order": {"agree": 1, "disagree": 0}}, "all methods": {"on_each_member's_sign": {"agree": 2, "disagree": 0}, "on_each_pair's_order": {"agree": 1, "disagree": 0}}, "HSE06-D3(BJ) against r²SCAN+rVV10": {"on_each_member's_sign": {"agree": 2, "disagree": 0}, "on_each_pair's_order": {"agree": 1, "disagree": 0}, "mean_difference": 0.41, "mean_absolute_difference_as_percent_of_the_mean_size": 17.9, "mean_absolute_difference_in_changes_between_members_as_percent_of_their_mean_size": 244.4}, "rev-vdW-DF2 against r²SCAN+rVV10": {"on_each_member's_sign": {"agree": 2, "disagree": 0}, "on_each_pair's_order": {"agree": 1, "disagree": 0}, "mean_difference": 0.185, "mean_absolute_difference_as_percent_of_the_mean_size": 8.1, "mean_absolute_difference_in_changes_between_members_as_percent_of_their_mean_size": 55.6}, "RPBE against r²SCAN+rVV10": {"on_each_member's_sign": {"agree": 2, "disagree": 0}, "on_each_pair's_order": {"agree": 1, "disagree": 0}, "mean_difference": 1.9, "mean_absolute_difference_as_percent_of_the_mean_size": 82.6, "mean_absolute_difference_in_changes_between_members_as_percent_of_their_mean_size": 233.3}}}]}